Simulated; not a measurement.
{"formula": "AlTa3N4", "space_group": "Pm-3m", "property": "surface energy and work function", "of": {"face": "(1 1 0)", "termination": "half a plane of Ta2N2, with AlTaN2 at 1.54 Å beneath it as cut"}, "method": {"name": "r²SCAN on a slab", "program": "dft", "known_error": "In our r²SCAN tests, work functions were 0.2 eV too low on average and up to 0.7 (37 faces of 16 crystals), and five elements' mean surface energies within 21% of measurement; compounds' are untested."}, "notes": ["The surface stress is rough: in our test on one face of a metal, it went from 0.8 to 1.9 N/m with the mesh and the thickness.", "The cut leaves half of one plane on each side, and a face that ends in a whole plane can have very different values.", "The cut breaks 29.8 Ta–Ta (3.08 Å), 22.4 Al–Ta (3.08 Å), 22.4 Ta–N (2.18 Å) and 7.5 Al–N (2.18 Å) bonds per nm², for the two new faces together.", "The slab is bare and stoichiometric. A learned potential (PET-OMat) chose its cut and starting positions, from which r²SCAN relaxed it, with its middle held. A reconstruction may have been missed, and no other thickness was tried.", "The values leave out spin–orbit coupling."], "caution": "Some of these results are doubtful; see the notes after them.", "structure": {"cell": {"a": 4.356}, "sites": [["Al", "1a", 0, 0, 0], ["Ta", "3c", 0, 0.5, 0.5], ["N", "1b", 0.5, 0.5, 0.5], ["N", "3d", 0.5, 0, 0]], "relaxed_in": "r²SCAN", "starting_structure": "an ordered model of a disordered alloy, made by putting other elements into a structure from the Materials Project or the Crystallography Open Database and relaxing it with the learned potential PET-OMat", "slab": {"atoms": 32, "thickness_A": 12.3, "surface_cell": {"a": 4.36, "b": 6.16, "gamma": 90.0}}}, "values": {"surface_energy_J_per_m2": null, "work_function_eV": 3.71, "tensile_surface_stress_averaged_over_directions_N_per_m": 5.9, "outer_atoms_move_out_from_slab_middle_A": {"Ta": -0.36, "N": -0.14}}, "ground_state": {"method": "r²SCAN", "program": "dft", "energy_above_hull_meV_per_atom": 570, "magnetic_order": "none"}, "notes_on_the_results": {"notes": ["Relaxed in a learned potential, the crystal would itself distort in this face's cell. That may have lowered the surface energy by up to 0.83 J/m², so it isn't given as a value. The slab's free planes may have distorted too, so its other values are less sure.", "Relaxing moves Al atoms by up to 1.6 Å, so the values are of a face that has rearranged, and may no longer end as it was cut."]}, "run_times": {"this_property": ["The learned potential PET-OMat, first guess at the structure, which DFT may not use (8 atoms): 9 s on 4 vCPUs (AMD EPYC).", "The learned potential PET-OMat, screening and relaxations of candidate slabs, 3 runs (at most 112 atoms): from 53 s to 81 s (both of those: 1 face) on 16 vCPUs, summing to 3.2 min.", "r²SCAN relaxation in a fixed cell, 4 runs (cell with vacuum): from 20 s (24 atoms, 81 k-points, 9 steps) to 58 s (40 atoms, 36 k-points, 10 steps) on 16 vCPUs (AMD EPYC), summing to 2.6 min.", "r²SCAN single point, 4 runs (cell with vacuum): from 9 s (24 atoms, 169 k-points) to 40 s (40 atoms, 81 k-points) on 16 vCPUs (AMD EPYC), summing to 1.9 min.", "r²SCAN single point, 3 runs (8 atoms): from 17 s (2,535 k-points) to 39 s (2,574 k-points) on 4 vCPUs (AMD EPYC), summing to 92 s.", "Together these used 2.2 vCPU-hours.", "These runs were for 4 cuts of its faces together."]}}